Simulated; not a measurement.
{"formula": "PtSnSe4", "space_group": "C2/m", "property": "one free layer's structure and bands, and the energy to peel it off the crystal", "method": {"name": "r²SCAN+rVV10, with HSE06 for the gap that is marked so", "program": "dft", "known_error": "In our tests its exfoliation energies lay within the wide scatter of measurements for three crystals and 35% under the one measurement for a fourth, the gaps of 11 monolayers were on average a fifth narrower than tunnelling spectra give on a substrate (which itself narrows them), and the ionisation energies of three dichalcogenides were within 0.15 eV of the usual values on a substrate, so that with the narrow gaps their affinities came out 0.4 to 0.6 eV too large, while wide-gap BN's ionisation energy was 1.5 eV too small. Those tests were all without HSE06."}, "notes": ["Here k is in the reciprocal vectors of the layer's cell.", "The layer's other figures leave out spin–orbit coupling.", "The shortest contact between the crystal's layers is Se–Se.", "The layer was relaxed with about 14 Å of vacuum between its images, keeping its symmetry, and wasn't tested for distortions or unstable vibrations. Its cell is converged to about 0.3% by its stress, with any steps made between relaxations in fixed cells.", "The space group and the ground state are the bulk crystal's, as are the sizes of the errors in the later notes, though their warnings about the method hold for the layer too."], "caution": "Some of these results are doubtful; see the notes after them.", "values": {"exfoliation_energy_meV_per_Å2": 22.0, "exfoliation_energy_meV_per_atom": 90, "layer_band_gap_eV": 1.03, "layer_gap_is_direct": false, "layer_least_direct_gap_eV": 1.5, "layer_valence_top_at": "Γ", "layer_conduction_bottom_at": "a point near k = (0.24, 0.27)", "layer_band_gap_hse06_eV": 1.55, "layer_band_gap_with_spin_orbit_eV": 1.05, "layer_ionisation_energy_eV": 5.76, "layer_electron_affinity_eV": 4.73, "layer_magnetic_order": "none", "layer_thickness_between_outermost_nuclei_Å": 3.01, "layer_strain_when_freed_percent": {"least": -0.6, "greatest": -0.3}, "layer_spacing_in_the_crystal_Å": 5.8, "shortest_contact_between_layers_Å": 3.64}, "structure": {"free_layer": {"layer_group_in_its_standard_setting": "p2/m11", "cell": {"a": 3.754, "b": 6.488, "gamma": 90.0}, "columns": ["element", "x", "y", "height_Å"], "atoms": [["Pt", 0.0, 0.0, 0.0], ["Sn", 0.5, 0.5, 0.0], ["Se", 0.0, 0.312, -1.503], ["Se", 0.5, 0.8535, -1.389], ["Se", 0.5, 0.1465, 1.389], ["Se", 0.0, 0.688, 1.503]], "relaxed_in": "r²SCAN+rVV10"}, "bulk_crystal": {"cell": {"a": 11.817, "b": 3.775, "c": 6.51, "beta": 100.85}, "sites": [["Pt", "2a", 0, 0, 0], ["Sn", "2d", 0, 0.5, 0.5], ["Se", "4i", 0.129, 0, 0.3553], ["Se", "4i", 0.3808, 0, 0.1054]], "relaxed_in": "r²SCAN+rVV10", "starting_structure": "a calculated one from the Open Quantum Materials Database"}}, "ground_state": {"method": "r²SCAN+rVV10", "program": "dft", "energy_above_hull_meV_per_atom": 7, "magnetic_order": "none"}, "notes_on_the_results": {"notes": ["Where the edges lie is less sure than the gap, since other valleys may come close.", "In HSE06, by the DFT code, at the same positions and without spin–orbit coupling, the layer's gap is 1.55 eV, indirect by 0.38 eV. The crystal's gap in HSE06 is 1.04 eV.", "In the DFT code's r²SCAN+rVV10, the layer's gap is 1.05 eV with spin–orbit coupling and 1.03 eV without.", "The remaining notes are on the crystal's structure and ground state.", "The crystal's relaxation began in space group P-1 with 6 atoms in the primitive cell, and ended within 0.03 Å of the higher symmetry of space group C2/m.", "The crystal lies 7 meV per atom above another structure of this formula, one from our own calculations in space group P-1.", "At its size, the gap in r²SCAN+rVV10 is typically 20 to 40% too narrow, by our tests, and can be under half the real one."]}, "run_times": {"this_property": ["r²SCAN+rVV10 single point, 11 runs (6 atoms): from 11 s (40 k-points, cell with vacuum) to 24 s (280 k-points) on 4 vCPUs (AMD EPYC), summing to 3.4 min.", "r²SCAN+rVV10 single point (6 atoms, 280 k-points): 10 s on 16 vCPUs (AMD EPYC).", "r²SCAN+rVV10 relaxation in a fixed cell, 4 runs (6 atoms, 40 k-points, cell with vacuum, 5 steps): 6 to 10 s each on 16 vCPUs (AMD EPYC), summing to 32 s.", "r²SCAN+rVV10 single point with band energies, 2 runs (6 atoms, 24 k-points, bands at 69 k-points, cell with vacuum): 9 to 10 s each on 16 vCPUs (AMD EPYC).", "r²SCAN+rVV10 single point with band energies, 2 runs (6 atoms, 24 k-points, bands at 41 k-points, cell with vacuum): 22 s each on 4 vCPUs (AMD EPYC).", "HSE06 single point with band energies (6 atoms, 50 k-points, bands at 7 k-points): 29 s on 32 vCPUs (AMD EPYC).", "HSE06 single point with band energies (6 atoms, 108 k-points, bands at 7 k-points): 24 s on 16 vCPUs (AMD EPYC).", "HSE06 single point (6 atoms, 108 k-points): 38 s on 16 vCPUs (AMD EPYC).", "r²SCAN+rVV10+SOC single point with band energies (6 atoms, 16 k-points, bands at 15 k-points, cell with vacuum): 21 s on 16 vCPUs (AMD EPYC).", "Together these used 70 vCPU-minutes."]}}